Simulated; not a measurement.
{"material": "amorphous Nb₀.₆P₀.₄O₂.₅ on GaN", "family": "amorphous insulators on GaN and silicon carbide", "design": {"channel": "GaN", "host": "Nb", "guest": "P", "share": 0.4, "nitrogen": 0}, "what": "band alignment of amorphous Nb₀.₆P₀.₄O₂.₅ on GaN(0001)", "method": "The line-up is the mean of 10 stacks in r²SCAN, and the insulator's edges are the median of 6 vibrating cells in dielectric-dependent PBE0. All were quenched with the learned potential PET-MAD. The channel's edges are HSE06's, with spin–orbit coupling. The code is our DFT code, but for the channel's lattice and spin–orbit shift and the permittivity, which are VASP's. The interfaces are abrupt, with no interlayer. A stack has a gap if r²SCAN gives it over 0.3 eV at its one k-point. The others are averaged in, and the barriers are unsound if they are the majority. The optical permittivity is from r²SCAN in VASP.", "check_against_measurements": {"summary": "Barriers for holes were compared with 18 photoemission values from three groups, mostly of simple oxides on GaN. A change of insulator within one group's values was 0.63 eV off, against 1.03 eV for predicting no change, but among the metal oxides alone it was hardly better than predicting no change. Barriers for electrons failed the same check (1.6 eV off, no better than no change), and oxynitrides, the interface's own dipole and the other properties are unchecked.", "properties": {"barrier for holes": {"bar": "missed, with an error in a change of 0.63 eV, where 0.5 was allowed and predicting no change gives 1.03", "least_change_taken_as_resolved": "0.65 eV"}}, "failed": {"barrier for electrons": "an error in a change of 1.63 eV, against a bar of 0.50 and 1.60 for predicting no change"}}, "known_limit": "Against 12 measured cases on GaN and SiC, ten of this method's conduction edges were within about 0.8 eV, as often high as low. MgO's was about 3 eV too low, and that of an oxide of Al and Ti 1.5 eV too high. So a change in the barrier for electrons between insulators was no better than predicting none.", "caveats": ["By our own rule, a cell is partly crystallised if its cations' strongest Bragg peak is over half a perfect crystal's. Glassy ones have 0.15 to 0.4 of it, and some lie between.", "The hybrid's gaps of these glasses can miss those of real films by about 2 eV either way. Silica's is 9.9 eV against a measured 8.9 (Afanas'ev and Stesmans, 2000), and MgO's barriers on GaN are 2.3 eV for holes and 0.1 for electrons, against a measured 1.2 and 2.8 (Supardan and colleagues, 2019)."], "percent_of_stacks_with_a_gap": 100.0, "channel_gap_ev": 3.154, "values": {"electron_barrier_ev": 1.21, "hole_barrier_ev": 1.398, "insulator_gap_ev": 5.762}, "standard_errors_of_sampling": {"electron_barrier_ev": 0.114, "hole_barrier_ev": 0.102, "insulator_gap_ev": 0.087}, "partly_crystallised_but_counted_with_the_rest": {"stacks": "0 of 10", "cells_of_the_glass": "0 of 6"}, "definitions": "The barrier for holes is the channel's valence edge less the insulator's, and that for electrons is the insulator's conduction edge less the channel's. By our own rule, the glass's valence edge passes over one filled level for every 20 anions, which in oxides usually puts it 0.2 to 0.7 eV under the highest, and with nitrogen can put it further. Its conduction edge passes over up to as many empty levels that are spread over fewer than ten atoms.", "run_times": ["r²SCAN and HSE06 on the channel's crystal in our DFT code (4 atoms): 11 s on 16 vCPUs (Intel Xeon).", "melt, quench and vibrations of the glass with PET-MAD, 6 runs (105 atoms): 1,366 to 2,475 s each on 4 vCPUs (AMD EPYC).", "r²SCAN relaxation of the glass in our DFT code, 6 runs (105 atoms): 176 to 1,262 s each on 16 vCPUs (AMD EPYC, Intel Xeon).", "levels of the glass in our DFT code, once with HSE06 and twice with dielectric-dependent PBE0, 6 runs (105 atoms): 277 to 709 s each on 16 vCPUs (AMD EPYC, Intel Xeon).", "melt and quench of the insulator on the channel with PET-MAD, 10 runs (282 atoms): 1,297 to 1,551 s each on 16 vCPUs (AMD EPYC).", "r²SCAN relaxation of the stack in our DFT code, 10 runs (372 atoms): 467 to 1,531 s each on 16 vCPUs (Intel Xeon)."]}